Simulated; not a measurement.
{"formula": "SrLa2S2F4", "space_group": "I4/mmm", "property": "band gap under pressure", "method": {"name": "r²SCAN, from cells of slightly less and more volume with the shape and atoms relaxed, at 0 K", "program": "dft", "known_error": "In our tests of r²SCAN on nine mostly stiff crystals without moments, the gap's dE/d ln V was on average 1.0 eV from the measured one and its dE/dP 7 meV per GPa, though a soft crystal's error per GPa can be many times that."}, "notes": ["The remaining notes are on the crystal's structure and ground state.", "The gap in r²SCAN is typically 20 to 30% too narrow, by our tests."], "values": {"gap_slope_with_pressure_meV_per_GPa": -14.0, "gap_slope_with_log_volume_eV": 1.28, "least_direct_gap_slope_with_log_volume_eV": 1.28, "hydrostatic_bulk_modulus_GPa": 91.6}, "structure": {"cell": {"a": 4.062, "c": 19.747}, "sites": [["Sr", "2a", 0, 0, 0], ["La", "4e", 0, 0, 0.345], ["S", "4e", 0, 0, 0.1966], ["F", "8g", 0, 0.5, 0.0726]], "relaxed_in": "r²SCAN", "starting_structure": "a calculated one, made by putting other elements into a structure from the Materials Project or the Crystallography Open Database and relaxing it with the learned potential PET-OMat"}, "ground_state": {"method": "r²SCAN", "program": "dft", "energy_above_hull_meV_per_atom": 1, "band_gap_eV": 2.23, "magnetic_order": "none"}, "notes_on_the_results": {"notes": ["With 2% less and more volume (steps of 0.02 in ln V), and the shape and atoms relaxed, the pressure changes by +1.91 and −1.75 GPa, which is a bulk modulus of 91.6 GPa. Each 1% of volume changes a by 0.32% and c by 0.36%.", "The r²SCAN gap changes by −27 meV when squeezed and by +24 meV when stretched, so dE/d ln V is 1.28 eV and dE/dP is −14.0 meV per GPa.", "The gap stays direct, so the least direct gap has nearly the same slope."]}, "run_times": {"this_property": ["r²SCAN relaxation in a fixed cell, 5 runs (9 atoms, 243 k-points): from 10 s (1 step) to 19 s (4 steps) on 4 vCPUs (AMD EPYC), summing to 71 s.", "r²SCAN single point with band energies, 3 runs (9 atoms, 64 k-points, bands at 27 k-points): 8 s each on 4 vCPUs (AMD EPYC), summing to 24 s.", "Together these used 6.3 vCPU-minutes."]}}